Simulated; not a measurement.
{"formula": "ThP2O6F2", "space_group": "P-3m1", "property": "spin–orbit splittings at the band edges", "method": {"name": "r²SCAN with spin–orbit coupling", "program": "dft", "known_error": "In our tests on 11 semiconductors with no atom heavier than tellurium, r²SCAN's split-off energies were typically 5% under the measured ones (in Carrier and Wei, arXiv:cond-mat/0403409), while its gaps are usually too narrow, and its spin splittings have had only one test against measurement (Sakano et al., arXiv:1205.3005)."}, "notes": ["The bands, and so the gap, were made self-consistent with spin–orbit coupling, with no atom moved.", "The crystal has an inversion, which with time reversal keeps every level twofold, so no band's spins are split.", "The remaining notes are on the crystal's structure and ground state.", "The gap in r²SCAN+rVV10 is typically 20 to 30% too narrow, by our tests."], "caution": "The crystal's structure or ground state is in some doubt; see the notes after the results.", "structure": {"cell": {"a": 5.881, "c": 5.13}, "sites": [["Th", "1a", 0, 0, 0], ["P", "2d", "1/3", "2/3", 0.3189], ["O", "6i", 0.1901, 0.8099, 0.2415], ["F", "2d", "1/3", "2/3", 0.6228]], "relaxed_in": "r²SCAN+rVV10", "starting_structure": "a calculated one, made by putting other elements into a structure from the Materials Project or the Crystallography Open Database and relaxing it with the learned potential PET-OMat"}, "values": {"r²SCAN_gap_without_the_coupling_eV": 5.67, "r²SCAN_gap_with_the_coupling_eV": 5.68, "valence_top_at": "Γ", "conduction_bottom_at": "A", "valence_spin_splitting_meV": 0, "valence_spin_splitting_coefficient_α_eV_Å": 0, "conduction_spin_splitting_meV": 0, "conduction_spin_splitting_coefficient_α_eV_Å": 0}, "ground_state": {"method": "r²SCAN+rVV10", "program": "dft", "energy_above_hull_meV_per_atom": 31, "magnetic_order": "none"}, "notes_on_the_results": {"notes": ["Without the coupling, neither edge is a threefold level that lies clear of the other bands, so no split-off energy is given.", "The remaining notes are on the crystal's structure and ground state.", "The crystal's relaxation moved far from the starting structure."]}, "run_times": {"this_property": ["r²SCAN single point, 2 runs (11 atoms): 9 s (80 k-points) and 18 s (384 k-points) on 4 vCPUs (Intel Xeon).", "r²SCAN single point with band energies, 2 runs (11 atoms, 80 k-points): 9 s (bands at 12 k-points) and 15 s (bands at 51 k-points) on 4 vCPUs (Intel Xeon).", "r²SCAN+SOC single point with band energies (11 atoms, 80 k-points, with a search for the band edges over many further k-points): 9 s on 16 vCPUs (Intel Xeon).", "Together these used 5.8 vCPU-minutes."]}}